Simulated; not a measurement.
{"fragment": "CH3CH(CH3)CH2C(CH3)CH3", "formula": "C7H15", "face": "Ru(10-15)", "about": "Part of a network of reactions for the thermal atomic layer deposition of Ru on itself. The slab was cut from the crystal at rev-vdW-DF2's lattice (a = 2.711, c = 4.276 Å), and is 7.2 Å thick, with its lowest 50% of atoms held. It has narrow (0001) terraces, between steps of both close-packed sorts. In rev-vdW-DF2's tests of this slab with Cl, CO and an adatom, a finer k-mesh than the energies' moved an energy of adsorption by up to 0.01 eV (0.6%), a wider cell (where the site was the same) by 0.01 eV (0.6%), and more held layers by 0.13 eV (7.0%), where the percentages are of those energies' mean size.", "method": "Plane-wave PAW DFT. rev-vdW-DF2 made the structures and vibrations, from starts that learned potentials proposed, and r²SCAN+rVV10, optB88-vdW and RPBE are single points on those structures. optB88-vdW is close kin to rev-vdW-DF2, so their agreement shows little, and RPBE has no dispersion, so it binds large fragments too weakly. A star marks what is adsorbed. Each fragment is alone in its cell on a clean face, where a film that grows is crowded and rough. Energies are electronic, with no zero-point energy unless they say so. The slab is Ru80, with its lowest 40 atoms held, in a cell of 1.35 nm² by 25 Å, with a dipole correction. Its k-mesh is 2×2 shifted for structures and 3×3 for energies, which are extrapolated from a Gaussian smearing of 0.2 eV. Each energy had a search for lower electronic states. rev-vdW-DF2's also tested for a magnet, and the other methods have spin only where it found one. Free molecules and solids were relaxed in rev-vdW-DF2 too, in cells and meshes of their own, and each method has one cutoff for them and the slab. Atoms count as bonded within 1.22 times the sum of their covalent radii plus 0.1 Å, and hollows of different stacking aren't told apart. Wavenumbers are with the slab held still, so by the reduced mass the stretch of a bond to one of its atoms is too low, by up to about half where that atom is much the lighter.", "search": "The learned potential PET-MAD relaxed 112 starts, which were made by docking it at random sites. It then tried 96 changes to the lowest. Another learned potential relaxed 144 more starts. DFT relaxed 5 of the proposed structures.", "known_errors": ["Against 9 binding energies of H, O and small molecules on Ru, Rh and Ir, derived from measurements, the mean absolute error was 0.33 eV (29% of the mean size) in rev-vdW-DF2, 0.49 (43%) in r²SCAN+rVV10, 0.33 (29%) in optB88-vdW and 0.29 (25%) in RPBE. In rev-vdW-DF2, all of them were too strong. RPBE's error is mostly that of NH₃ and two alkanes, which it binds too weakly or not at all. In rev-vdW-DF2, 7 differences between them of over 0.2 eV (0.61 on average) were 25% off, and 100% had the right sign. So rev-vdW-DF2 missed our pass mark (0.2 eV and 25%, with differences under 50% off and 85% right in sign). Trends between faces are barely tested. No measured case had a halogen, a precursor or a large ligand, or was on Mo or a compound.", "A random 75 early fragments were searched again, about three times as hard and from another seed. In rev-vdW-DF2 that found a state over 0.1 eV lower (3% of a mean formation energy) in 6 of them, by at most 0.8 eV. The larger ones among them had had about 50 to 65 starts on PET-MAD, where later ones have 112."], "first_starts_that_became_something_else_on_PET-MAD": {"CH3CH(CH3)CH2C(CH2)CH3* + H*": 1}, "formation_energy_eV": {"reaction": "7 CH4(g) → CH3CH(CH3)CH2C(CH3)CH3* + 6.5 H2(g)", "rev-vdW-DF2": 3.13, "r²SCAN+rVV10": 3.31, "optB88-vdW": 3.16, "RPBE": 5.82, "range": "2.69 eV, 70% of their mean size (0.18 eV without RPBE)", "signs": "agree"}, "in_rev-vdW-DF2": {"bonded": "C to 1 Ru (×3); H to 1 Ru", "bonds_to_the_slab_Å": {"C5–Ru(s)": [2.15], "C6–Ru(s)": [2.5], "C10–Ru(s)": [2.39], "H11–Ru(s)": [1.86]}, "own_bonds_Å": {"C1–C5": 1.52, "C5–C6": 1.52, "C5–C10": 1.51, "C10–H11": 1.2, "C10–C13": 1.54, "C13–C15": 1.53, "C13–C19": 1.53}, "bader_charge_e": -0.1, "bader_charges_e": {"C1": 0.02, "C5": -0.1, "C6": -0.06, "C10": -0.06, "C13": 0.09, "C15": 0.02, "C19": -0.05}, "work_function_eV": {"clean": 4.87, "with_it": 3.91}, "d_band_centre_of_the_bonded_atoms_when_clean_eV": -1.32, "largest_move_of_a_slab_atom_Å": 0.11, "wavenumbers_cm-1": "43 65 73 99 146 178 198 215 240 245 267 298 321 357 361 417 434 456 525 741 774 829 893 906 923 932 949 976 1024 1051 1092 1138 1157 1182 1230 1253 1275 1288 1300 1325 1351 1368 1376 1399 1413 1424 1444 1449 1487 1491 1538 1935 2549 2574 2865 2868 2904 2907 2912 2931 2942 2955 2988 2996 3012 3024", "poses_and_their_eV_above_it_on_the_structures_mesh": [["C to 1 Ru (×3); H to 1 Ru", 0.0], ["C to 1 Ru (×2); H to 1 Ru", 0.01], ["C to 1 Ru (×2)", 0.04], ["C to 1 Ru (×2)", 0.12], ["C to 1 Ru", 0.13]], "structure_Å": "C1 0.00 0.00 2.19; H2 -0.28 1.00 1.83; H3 -0.72 -0.70 1.72; H4 -0.16 -0.04 3.28; C5 1.42 -0.42 1.84; C6 1.61 -1.90 2.13; H7 1.54 -2.12 3.21; H8 2.65 -2.27 1.89; H9 0.83 -2.52 1.64; C10 2.57 0.42 2.31; H11 3.21 0.88 1.40; H12 3.35 -0.22 2.75; C13 2.34 1.66 3.20; H14 1.63 1.36 3.99; C15 3.66 2.07 3.86; H16 4.08 1.25 4.47; H17 4.41 2.34 3.10; H18 3.52 2.94 4.52; C19 1.75 2.85 2.46; H20 2.56 3.29 1.80; H21 0.83 2.61 1.89; H22 1.49 3.68 3.13; Ru(s) 2.24 0.20 -0.04; Ru(s) 2.53 -2.47 -0.13"}, "run_times": ["a search for a fragment's poses with the learned potential PET-MAD (102 atoms): 588 s on 16 vCPUs (AMD EPYC).", "relaxations with a learned potential, and not DFT (102 atoms): 39 s on one shared H100.", "rev-vdW-DF2 relaxation of a slab, 6 runs (80 to 102 atoms): 45 to 1,735 s each on 16 vCPUs (AMD EPYC, Intel Xeon).", "rev-vdW-DF2 single point on a slab, with a search for lower electronic states, 4 runs (80 to 102 atoms): 31 to 1,388 s each on 16 vCPUs (AMD EPYC, Intel Xeon).", "r²SCAN+rVV10 single point on a slab, with a search for lower electronic states, 2 runs (80 to 102 atoms): 170 to 410 s each on 16 vCPUs (AMD EPYC, Intel Xeon).", "optB88-vdW single point on a slab, with a search for lower electronic states, 2 runs (80 to 102 atoms): 45 to 89 s each on 16 vCPUs (AMD EPYC).", "RPBE single point on a slab, with a search for lower electronic states, 2 runs (80 to 102 atoms): 39 to 108 s each on 16 vCPUs (AMD EPYC, Intel Xeon).", "rev-vdW-DF2 force constants of an adsorbate by finite differences in the DFT code, 4 runs (102 atoms): 941 to 2,317 s each on 16 vCPUs (AMD EPYC, Intel Xeon)."]}